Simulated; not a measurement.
{"formula": "Ir6Zn5Ge", "space_group": "Cmmm", "property": "electric field gradients and quadrupole couplings", "method": {"name": "r²SCAN", "program": "dft", "known_error": "These runs use's own PAW data, which differ from the ground state's."}, "notes": ["The gradients are for atoms at rest. Vzz is the tensor's principal value of largest size. A coupling is the size of eQVzz/h, for the isotope's tabulated quadrupole moment Q (Stone, IAEA, INDC(NDS)-0833, 2021). A site's number counts its element's sites in the structure's order.", "Spin–orbit coupling is left out, which can move the gradients at and beside Ir. In our tests it moved some heavy elements' by next to nothing, and Bi's in Bi₂Se₃ by over half."], "caution": "Some of these results are doubtful; see the notes after them.", "values": {"sites": {"Ir1": {"Vzz_1e21_V_per_m2": -4.99, "asymmetry": 0.07, "Vzz_axis": "along b", "isotope": "191Ir", "quadrupole_coupling_size_MHz": 98.4, "highest_NQR_line_MHz": 49.2}, "Ir2": {"Vzz_1e21_V_per_m2": 5.25, "asymmetry": 0.49, "Vzz_axis": "along its bonds to Ge and Zn", "isotope": "191Ir", "quadrupole_coupling_size_MHz": 104, "highest_NQR_line_MHz": 53.9}, "Zn1": {"Vzz_1e21_V_per_m2": -2.3, "asymmetry": 0.45, "isotope": "67Zn", "quadrupole_coupling_size_MHz": 6.77, "highest_NQR_line_MHz": 1.96}, "Zn2": {"Vzz_1e21_V_per_m2": -0.76, "asymmetry": 0.94, "isotope": "67Zn", "quadrupole_coupling_size_MHz": 2.26, "highest_NQR_line_MHz": 0.603}, "Zn3": {"Vzz_1e21_V_per_m2": -0.72, "asymmetry": 0.81, "isotope": "67Zn", "quadrupole_coupling_size_MHz": 2.11, "highest_NQR_line_MHz": 0.577}, "Ge": {"Vzz_1e21_V_per_m2": -1.08, "asymmetry": 0.75, "isotope": "73Ge", "quadrupole_coupling_size_MHz": 5.13, "highest_NQR_line_MHz": 0.814}}}, "structure": {"cell": {"a": 4.249, "b": 12.755, "c": 6.01}, "sites": [["Ir", "4k", 0, 0, 0.2574], ["Ir", "8n", 0, 0.3373, 0.2513], ["Zn", "2b", 0.5, 0, 0], ["Zn", "4i", 0, 0.1674, 0], ["Zn", "4j", 0, 0.1727, 0.5], ["Ge", "2c", 0.5, 0, 0.5]], "relaxed_in": "r²SCAN", "starting_structure": "a calculated one from the Alexandria database"}, "ground_state": {"method": "r²SCAN", "program": "dft", "energy_above_hull_meV_per_atom": 8, "magnetic_order": "none"}, "notes_on_the_results": {"notes": ["At Ir1, a coarser mesh of k-points changes the gradient by 8%.", "At Ir2, a coarser mesh of k-points changes the gradient by 6%.", "By Löwdin's projections in the DFT code, Ir1's d orbitals hold 8.35 electrons, and dxy + dx²−y² − (dxz + dyz)/2 − dz² is −0.09, with z along the axis of Vzz; Ir2's d orbitals hold 8.41 electrons, and dxy + dx²−y² − (dxz + dyz)/2 − dz² is +0.09, with z along the axis of Vzz. These counts move charge from anions to cations, so they compare only between sites with like neighbours, and to about 0.03 electron. A positive imbalance makes Vzz more positive, but uneven p orbitals, which aren't counted, often outweigh it.", "The gradient at Ir1 and Ir2 is less sure than the known error says.", "At Zn1, Zn2, Zn3 and Ge, a coarser mesh of k-points may change the gradient by up to a quarter, or by 0.04 × 10²¹ V/m² where it is small.", "Where the asymmetry is near 1, Vzz's sign and axis say little."]}, "run_times": {"this_property": ["r²SCAN single point with electric field gradients (12 atoms, 1,152 k-points): 2.9 min on 4 vCPUs (Intel Xeon).", "r²SCAN single point with electric field gradients on a coarser k-mesh as a check (12 atoms, 540 k-points): 24 s on 4 vCPUs (Intel Xeon).", "r²SCAN single point (12 atoms, 540 k-points): 53 s on 4 vCPUs (AMD EPYC).", "Together these used 17 vCPU-minutes."]}}